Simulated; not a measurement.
{"step": "Mo(OH)* → Mo* + OH*", "face": "Mo₅Si₃(110)", "about": "Part of a network of reactions for the thermal atomic layer deposition of Mo5Si3 on itself. The slab was cut from the crystal at rev-vdW-DF2's lattice (a = 9.661, c = 4.905 Å), and is 6.8 Å thick, with its lowest 39% of atoms held and Si outermost. In rev-vdW-DF2 it had the lowest surface energy of 18 endings of 3 low-index faces that aren't polar, each in its smallest cell, at chemical potentials midway between those of the film's equilibria with its two neighbouring solids. In rev-vdW-DF2's tests of this slab with Cl, CO and an adatom, a finer k-mesh than the energies' moved an energy of adsorption by up to 0.01 eV (0.7%), a wider cell (where the site was the same) by 0.010 eV (0.5%), and more held layers by 0.11 eV (5.8%), where the percentages are of those energies' mean size.", "method": "Plane-wave PAW DFT in our DFT code. rev-vdW-DF2 made the structures and vibrations, from starts that learned potentials proposed, and r²SCAN+rVV10, optB88-vdW and RPBE are single points on those structures. optB88-vdW is close kin to rev-vdW-DF2, so their agreement shows little, and RPBE has no dispersion, so it binds large fragments too weakly. A star marks what is adsorbed. Each fragment is alone in its cell on a clean face, where a film that grows is crowded and rough. Energies are electronic, with no zero-point energy unless they say so. The slab is Mo30Si24, with its lowest 21 atoms held, in a cell of 1.01 nm² by 22.5 Å, with a dipole correction. Its k-mesh is 2×2 shifted for structures and 3×3 for energies, which are extrapolated from a Gaussian smearing of 0.2 eV. Each energy had a search for lower electronic states. rev-vdW-DF2's also tested for a magnet, and the other methods have spin only where it found one. Wavenumbers are with the slab held still, so by the reduced mass the stretch of a bond to one of its atoms is too low, by up to about half where that atom is much the lighter. Reactants and products are each at their lowest found, and apart, from runs that aren't among those timed here. Atoms count as bonded within 1.22 times the sum of their covalent radii plus 0.1 Å, and hollows of different stacking aren't told apart.", "search": "The learned potential PET-MAD began 18 scans and 40 guesses with the bonds half made, and refined the lowest, which it also tried at 24 other places. Another learned potential climbed from 32 copies of the lowest tops. DFT tried 3 of the lowest paths, and a lower one may exist. Moves between sites and conformers are taken to be faster than the step. One calculator jumped between all these structures, which is the likely cause of any warning on its trajectory's energy.", "known_errors": ["Against 15 barriers of small molecules on Ru, Rh, Ir and NiAl, derived from measurements (three are those of functionals that match molecular beams, one of them RPBE), the mean absolute error was 0.41 eV (46% of the mean size) in rev-vdW-DF2, 0.50 (55%) in r²SCAN+rVV10, 0.35 (39%) in optB88-vdW and 0.16 (18%) in RPBE. On average rev-vdW-DF2 put the 7 from the gas 0.56 eV (77%) too low, the 5 splittings on the surface 0.29 eV (31%) too low and the 3 recombinations 0.28 eV (22%) too high. In rev-vdW-DF2, 29 differences between them of over 0.2 eV (0.87 on average) were 58% off, and 86% had the right sign. So rev-vdW-DF2 missed our pass mark (0.2 eV and 25%, with differences under 50% off and 85% right in sign). RPBE met it. Trends between faces are barely tested. No measured case had a halogen, a precursor or a large ligand, or was on Mo or a silicide.", "In all 26 whole reactions that were checked against tabulated enthalpies (of metal halides, carbonyls and RuO₄), all four methods put the way from the gaseous precursor to the film too far uphill, by a mean 1.6 to 1.9 eV a molecule (47% to 57% of the mean size). Their spread doesn't show this error, and how it's shared among the steps is unknown.", "A random 162 steps were searched again on PET-MAD alone, about three times as hard and from another seed. In rev-vdW-DF2 its top was over 0.1 eV lower (about 14% of a typical barrier) in 24, and that much higher in 11. Only 10 of the lower ones were converged saddles that lead to the products, and those were at most 0.5 eV lower.", "As a test of the program alone, VASP made r²SCAN+rVV10 single points on the same structures for 1099 steps of smaller fragments without spin. Its barriers differed from our DFT code's by a mean 0.004 eV (0.6% of their mean size), and by at most 0.03."], "outcome": "The top is a saddle that was converged on DFT's forces, with a negative curvature along its mode. DFT relaxations from its two sides gave the structures before and after it. Those could stop at 0.05 eV/Å, so either may be a shelf and no true minimum.", "top_above_the_reactants_eV": {"rev-vdW-DF2": 0.93, "r²SCAN+rVV10": 0.93, "optB88-vdW": 0.92, "RPBE": 1.19, "range": "0.27 eV, 27% of their mean size (0.01 eV without RPBE)"}, "reaction_energy_eV": {"rev-vdW-DF2": 0.68, "r²SCAN+rVV10": 0.68, "optB88-vdW": 0.67, "RPBE": 0.85, "range": "0.18 eV, 25% of their mean size (0.01 eV without RPBE)", "signs": "agree"}, "rates": {"about": "By transition-state theory, at kT/h over the highest in free energy of the top and the two sides, with no tunnelling, diffusion or count of equivalent paths. Where two fragments meet, a constant is per site, and is to be multiplied by both coverages. The adsorbate's atoms vibrate harmonically on a rigid slab, with imaginary modes and those under 50 cm⁻¹ raised to that, which understates the entropy of what is loosely bound.", "°C": [200, 300, 400], "forward": {"rev-vdW-DF2_zero_point_change_to_the_top_eV": -0.01, "rev-vdW-DF2_prefactor_over_the_top_at_300_°C_per_s": "1.4e+12", "log10_rate_constant_per_s": {"rev-vdW-DF2": [2.3, 4.0, 5.3], "r²SCAN+rVV10": [2.3, 4.0, 5.3], "optB88-vdW": [2.4, 4.1, 5.3], "RPBE": [-0.4, 1.8, 3.3], "range": [2.8, 2.3, 2.0], "range_without_RPBE": [0.1, 0.1, 0.0]}}, "backward": {"rev-vdW-DF2_zero_point_change_to_the_top_eV": -0.05, "rev-vdW-DF2_prefactor_over_the_top_at_300_°C_per_s": "1.1e+13", "log10_rate_constant_per_s": {"rev-vdW-DF2": [10.9, 11.3, 11.6], "r²SCAN+rVV10": [10.8, 11.3, 11.6], "optB88-vdW": [10.9, 11.3, 11.6], "RPBE": [9.9, 10.5, 10.9], "range": [1.0, 0.8, 0.7], "range_without_RPBE": [0.1, 0.0, 0.0]}}}, "in_rev-vdW-DF2": {"apart": {"Mo(OH)*": "Mo to 3 Mo and 3 Si", "Mo*": "Mo to 3 Mo and 3 Si", "OH*": "O to 2 Mo"}, "along_the_path": {"before": {"eV_against_the_top_on_the_structures_mesh": -0.57, "parting_Mo1–O2_Å": 2.28, "bonded": "Mo to 3 Mo and 3 Si; O to 2 Mo"}, "top": {"eV_against_the_top_on_the_structures_mesh": 0.0, "parting_Mo1–O2_Å": 2.74, "bonded": "Mo to 3 Mo and 3 Si; O to 2 Mo"}, "after": {"eV_against_the_top_on_the_structures_mesh": -0.07, "parting_Mo1–O2_Å": 3.02, "bonded": "Mo to 3 Mo and 3 Si; O to 2 Mo"}}, "at_the_top": {"bonds_to_the_slab_Å": {"Mo1–Si(s)": [2.36, 2.41, 2.44], "Mo1–Mo(s)": [2.79, 2.8, 3.08], "O2–Mo(s)": [2.13, 2.15]}, "own_bonds_Å": {"O2–H3": 0.97}, "bader_charge_e": -0.54, "bader_charges_e": {"Mo1": 0.08, "O2": -1.18, "H3": 0.56}, "work_function_eV": {"clean": 4.92, "with_it": 4.28}, "d_band_centre_of_the_bonded_atoms_when_clean_eV": -0.34, "largest_move_of_a_slab_atom_Å": 0.25, "wavenumbers_cm-1": "488i 120 162 198 208 269 414 610 3607", "structure_Å": "Mo1 0.00 0.00 0.64; O2 -0.59 2.68 0.78; H3 -0.22 2.58 1.68; Mo(s) -0.56 -0.73 -2.01; Si(s) 1.30 1.00 -1.06; Mo(s) -1.56 1.74 -0.87; Mo(s) 2.03 -1.63 -1.00; Si(s) -2.23 -0.74 0.09; Si(s) -0.33 -2.35 0.10; Mo(s) 0.23 3.70 -0.92"}}, "run_times": ["a search for a fragment's poses with the learned potential PET-MAD (57 atoms): 179 s on 16 vCPUs (AMD EPYC).", "a search for a step's saddles with the learned potential PET-MAD (57 atoms): 1,192 s on 16 vCPUs (AMD EPYC).", "rev-vdW-DF2 search for a saddle and its ends in our DFT code, with the learned potential PET-MAD choosing the steps, 2 runs (57 atoms): 443 to 1,039 s each on 16 vCPUs (AMD EPYC).", "rev-vdW-DF2 relaxation of a slab in our DFT code (54 atoms): 20 s on 16 vCPUs (AMD EPYC).", "rev-vdW-DF2 single point on a slab in our DFT code, with a search for lower electronic states, 3 runs (54 to 57 atoms): 14 to 160 s each on 16 vCPUs (AMD EPYC, Intel Xeon).", "r²SCAN+rVV10 single point on a slab in our DFT code, with a search for lower electronic states, 2 runs (54 to 57 atoms): 102 to 105 s each on 16 vCPUs (AMD EPYC, Intel Xeon).", "optB88-vdW single point on a slab in our DFT code, with a search for lower electronic states, 2 runs (54 to 57 atoms): 19 to 29 s each on 16 vCPUs (AMD EPYC, Intel Xeon).", "RPBE single point on a slab in our DFT code, with a search for lower electronic states, 2 runs (54 to 57 atoms): 16 to 44 s each on 16 vCPUs (AMD EPYC, Intel Xeon).", "searches for saddles and their ends with a learned potential, and not DFT (57 atoms): 24 s on one shared H100.", "rev-vdW-DF2 force constants of an adsorbate by finite differences in our DFT code (57 atoms): 281 s on 16 vCPUs (Intel Xeon)."]}